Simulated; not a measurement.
{"formula": "BaSe", "space_group": "Fm-3m", "property": "the electronic and static permittivities, Born charges and optical vibrations at Γ", "method": {"name": "the dielectric response, starting from the crystal as relaxed in r²SCANh", "program": "our DFT code", "run_in": "r²SCANh", "as_run": ["Our DFT code calculated the response to a field and the vibrations at Γ by perturbation theory in r²SCANh, for the relaxed crystal."], "by_quantity": ["birefringence: r²SCANh, of the electrons alone, at long wavelengths; in size", "refractive index: r²SCANh, of the electrons alone, at long wavelengths"], "in_general": "Perturbation theory gives the electronic permittivity and, except in most magnets, the Born charges. Where it can't take the ground state's functional, another stands in. Harmonic vibrations give the ions' part. Against measurements, r²SCAN's electronic permittivity was typically 5% off (HSE06's 2%), at worst 31% high or 66% low, and the top frequency 3%. Across 120 crystals, r²SCAN's static permittivity was typically 4% off below 20, and 21% above. Our DFT code gives the electrons' response and force constants. A repeat uses VASP. Our own scripts take slopes where runs give only forces or Berry phases, impose symmetry and sum rules, find the modes, and apply Gonze and Lee's formulas."}, "notes": ["Our DFT code calculated the response to a field and the vibrations at Γ by perturbation theory in r²SCANh, for the relaxed crystal."], "structure": {"cell": {"a": 6.644}, "sites": [["Ba", "4a", 0, 0, 0], ["Se", "4b", 0.5, 0.5, 0.5]], "relaxed_in": "r²SCANh", "starting_structure": "a measured one from the Crystallography Open Database"}, "values": {"electronic_permittivity": 4.59, "static_permittivity": 11.9, "refractive_index": 2.142, "birefringence": 0, "lowest_optical_vibration_at_Γ_in_cm⁻¹": 108, "highest_vibration_at_Γ_without_the_longitudinal_shift_in_cm⁻¹": 108, "highest_vibration_at_Γ_with_the_longitudinal_shift_in_cm⁻¹": 173}, "notes_on_the_results": {"notes": ["Electronic permittivity ε∞, with the ions held: 4.59. Well below the gap and above the vibrations, the mean gives a refractive index of 2.142.", "Born charges in e, as means over directions: Ba +2.52, Se −2.52.", "Static permittivity, with the ions free and the cell held: 11.9. The ions' part comes from the vibration at 108 cm⁻¹, whose kinetic energy is 63% Se and 37% Ba.", "Optical vibrations at Γ, without the longitudinal shift, in cm⁻¹: 108* (×3). Those marked * are infrared-active. With the field that a long polar wave brings, the highest frequency in any direction is 173 cm⁻¹."]}, "run_times": {"this_calculation": ["Our DFT code, r²SCANh DFPT Γ-point phonons with their ground state (2 atoms, 6×6×6 k-mesh): 1.8 min on 16 vCPUs (Intel Xeon).", "Our DFT code, r²SCANh single point (2 atoms, 4×4×4 k-mesh): 5 s on 16 vCPUs (Intel Xeon).", "Our DFT code, r²SCANh DFPT permittivity and Born charges with their ground state, 2 runs (2 atoms): 9 s (4×4×4 k-mesh) and 28 s (6×6×6 k-mesh) on 16 vCPUs (Intel Xeon).", "Together these used 40 vCPU-minutes."]}}